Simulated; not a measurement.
{"formula": "C4H8ClLiO2", "space_group": "P2_12_12_1", "property": "spin–orbit splittings at the band edges", "method": {"name": "r²SCAN with spin–orbit coupling", "program": "dft", "known_error": "In our tests on 11 semiconductors with no atom heavier than tellurium, r²SCAN's split-off energies were typically 5% under the measured ones (in Carrier and Wei, arXiv:cond-mat/0403409), while its gaps are usually too narrow, and its spin splittings have had only one test against measurement (Sakano et al., arXiv:1205.3005)."}, "notes": ["The bands, and so the gap, were made self-consistent with spin–orbit coupling, with no atom moved.", "Coordinates of k are in the reciprocal axes of the conventional cell.", "The remaining notes are on the crystal's structure and ground state.", "The gap in r²SCAN+rVV10 is typically 20 to 30% too narrow, by our tests."], "values": {"r²SCAN_gap_without_the_coupling_eV": 6.05, "r²SCAN_gap_with_the_coupling_eV": 6.05, "valence_top_at": "near k = (0, 0.25, 0)", "conduction_bottom_at": "Γ", "valence_spin_splitting_meV": 1, "conduction_spin_splitting_meV": 0, "conduction_spin_splitting_coefficient_α_eV_Å": "under 0.05"}, "structure": {"cell": {"a": 7.114, "b": 7.437, "c": 11.359}, "sites": [["Li", "4a", 0.1393, 0.1226, 0.0366], ["H", "4a", -0.0037, 0.0333, 0.4706], ["H", "4a", 0.0391, 0.3333, 0.6042], ["H", "4a", 0.033, 0.8536, 0.6781], ["H", "4a", 0.0441, 0.2429, 0.4002], ["H", "4a", 0.0775, 0.5253, 0.2468], ["H", "4a", 0.0791, 0.0583, 0.7555], ["H", "4a", 0.0978, 0.8663, 0.2964], ["H", "4a", 0.1465, 0.6819, 0.8555], ["C", "4a", 0.0647, 0.0097, 0.2878], ["C", "4a", 0.0844, 0.1008, 0.4059], ["C", "4a", 0.1043, 0.8233, 0.8623], ["C", "4a", 0.1209, 0.9172, 0.7451], ["O", "4a", 0.1894, 0.0897, 0.2033], ["O", "4a", 0.2245, 0.9092, 0.9466], ["Cl", "4a", 0.1827, 0.6298, 0.4813]], "relaxed_in": "r²SCAN+rVV10", "starting_structure": "a measured one from the Crystallography Open Database"}, "ground_state": {"method": "r²SCAN+rVV10", "program": "dft", "energy_above_hull_meV_per_atom": 194, "magnetic_order": "none"}, "notes_on_the_results": {"notes": ["Without the coupling, neither edge is a threefold level that lies clear of the other bands, so no split-off energy is given.", "Spins at the valence edge: the band's two branches lie 1.1 meV apart. The edge is a valley away from the k-points at which time reversal makes them meet, so it has no linear coefficient.", "Spins at the conduction edge: the band's two branches lie within 1 meV of each other. Near Γ they have no splitting that is linear in k, or one with a coefficient under 0.05 eV Å."]}, "run_times": {"this_property": ["r²SCAN single point (64 atoms, 18 k-points): 43 s on 4 vCPUs (AMD EPYC).", "r²SCAN single point (64 atoms, 72 k-points): 20 s on 16 vCPUs (AMD EPYC).", "r²SCAN single point with band energies, 3 runs (64 atoms, 18 k-points): from 11 s (bands at 10 k-points) to 83 s (bands at 55 k-points) on 16 vCPUs (AMD EPYC), summing to 1.8 min.", "r²SCAN+SOC single point with band energies (64 atoms, 18 k-points, with a search for the band edges over many further k-points): 2.9 min on 16 vCPUs (AMD EPYC).", "Together these used 83 vCPU-minutes."]}}